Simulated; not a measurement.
{"formula": "LiPaBr5", "space_group": "C2/c", "property": "band gap", "method": {"name": "HSE06, without phonons or spin–orbit coupling", "program": "dft", "known_error": "We have no test on such magnets, and in our tests on four magnetic dioxides of actinides HSE06 missed the measured gap by 0.3 eV on average."}, "notes": ["Spin–orbit coupling, which is left out, splits a partly filled f shell, and may change this gap markedly.", "Coordinates of k are in the reciprocal axes of the conventional cell.", "The remaining notes are on the crystal's structure and ground state.", "Few compounds of Pa have been made, so a missing competing phase is likelier than usual.", "A partly filled 5f shell has several states in r²SCAN, and a calculation can end in one that is up to 0.1 eV per atom above the lowest, with another gap and another ranking of the magnetic orders.", "r²SCAN puts the filled 5f levels of protactinium too high and the empty ones too low, so the real gap may be much wider than r²SCAN's, as it was by 1.5 to 2 eV in our tests of three dioxides.", "r²SCAN+rVV10 can choose the wrong magnetic order, or give one to a crystal that really has none."], "caution": "The crystal's structure or ground state is in some doubt; see the notes after the results.", "values": {"band_gap_eV": 3.27, "gap_type": "direct", "valence_top_at": "zone-boundary point k = (0.5, 0.5, 0)", "conduction_bottom_at": "zone-boundary point k = (0.5, 0.5, 0)", "least_direct_gap_eV": 3.27, "band_gap_with_spin_orbit_eV": null}, "structure": {"cell": {"a": 10.777, "b": 9.48, "c": 10.776, "beta": 117.74}, "sites": [["Li", "4e", 0, 0.1416, 0.25], ["Pa", "4c", 0.25, 0.25, 0], ["Br", "4e", 0, 0.6734, 0.25], ["Br", "8f", 0.1153, 0.3163, 0.1567], ["Br", "8f", 0.1713, 0.0309, 0.4786]], "relaxed_in": "r²SCAN+rVV10", "starting_structure": "a calculated one from the Alexandria database"}, "ground_state": {"method": "r²SCAN+rVV10", "program": "dft", "energy_above_hull_meV_per_atom": 70, "band_gap_eV": 1.13, "band_gap_with_spin_orbit_eV": 0.89, "magnetic_order": "antiferromagnetic"}, "notes_on_the_results": {"notes": ["The valence bands are as high at the zone-boundary point k = (0, 0, 0.5), to within 0.01 eV.", "HSE06 with spin–orbit coupling isn't set up here for magnets. The change that the coupling makes in r²SCAN+rVV10 would leave a gap of 3.03 eV, but what it does to this partly filled shell there needn't hold in HSE06.", "The remaining notes are on the crystal's structure and ground state.", "The ground state's moments on protactinium are the spins alone, without the orbital moments that spin–orbit coupling brings. The real moments on protactinium, and their order, may be quite different, or they may vanish."]}, "run_times": {"this_property": ["HSE06 single point with band energies, 2 runs (14 atoms, 18 k-points, spin-polarised): 10 min (bands at 4 k-points) and 16 min (bands at 6 k-points) on 16 vCPUs (Intel Xeon).", "PBEsol+U single point, 2 runs (14 atoms, 9 k-points, spin-polarised): 34 to 45 s each on 4 vCPUs (Intel Xeon).", "PBEsol+U search for the lowest filling of the orbitals (14 atoms, 9 k-points, spin-polarised, light settings): 92 s on 4 vCPUs (Intel Xeon).", "Together these used 7.3 vCPU-hours."]}}